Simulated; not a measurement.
{"formula": "BaY2PdSe4", "space_group": "Cmcm", "property": "spin–orbit splittings at the band edges", "method": {"name": "r²SCAN with spin–orbit coupling", "program": "dft", "known_error": "In our tests on 11 semiconductors with no atom heavier than tellurium, r²SCAN's split-off energies were typically 5% under the measured ones (in Carrier and Wei, arXiv:cond-mat/0403409), while its gaps are usually too narrow, and its spin splittings have had only one test against measurement (Sakano et al., arXiv:1205.3005)."}, "notes": ["The bands, and so the gap, were made self-consistent with spin–orbit coupling, with no atom moved.", "The crystal has an inversion, which with time reversal keeps every level twofold, so no band's spins are split.", "Coordinates of k are in the reciprocal axes of the conventional cell."], "caution": "The crystal's structure or ground state is in some doubt; see the notes after the results.", "structure": {"cell": {"a": 4.157, "b": 13.868, "c": 14.262}, "sites": [["Ba", "4c", 0, 0.1182, 0.25], ["Y", "8f", 0, 0.367, 0.0718], ["Pd", "4c", 0, 0.8439, 0.25], ["Se", "4a", 0, 0, 0], ["Se", "4c", 0, 0.4508, 0.25], ["Se", "8f", 0, 0.2706, 0.6082]], "relaxed_in": "r²SCAN+rVV10", "starting_structure": "a calculated one from the Alexandria database"}, "values": {"r²SCAN_gap_without_the_coupling_eV": 0.67, "r²SCAN_gap_with_the_coupling_eV": 0.66, "valence_top_at": "Γ", "conduction_bottom_at": "near k = (0, 1, 0.38)", "valence_spin_splitting_meV": 0, "valence_spin_splitting_coefficient_α_eV_Å": 0, "conduction_spin_splitting_meV": 0, "conduction_spin_splitting_coefficient_α_eV_Å": 0}, "ground_state": {"method": "r²SCAN+rVV10", "program": "dft", "energy_above_hull_meV_per_atom": 50, "magnetic_order": "none"}, "notes_on_the_results": {"notes": ["Without the coupling, neither edge is a threefold level that lies clear of the other bands, so no split-off energy is given.", "The remaining notes are on the crystal's structure and ground state.", "At its size, the gap in r²SCAN+rVV10 is typically 20 to 40% too narrow, by our tests, and can be under half the real one."]}, "run_times": {"this_property": ["r²SCAN single point, 2 runs (16 atoms): 14 s (24 k-points) and 22 s (96 k-points) on 4 vCPUs (AMD EPYC).", "r²SCAN single point with band energies (16 atoms, 80 k-points, bands at 84 k-points): 21 s on 16 vCPUs (AMD EPYC).", "r²SCAN single point with band energies, 2 runs (16 atoms, 80 k-points): 30 s (bands at 7 k-points) and 36 s (bands at 16 k-points) on 4 vCPUs (AMD EPYC).", "r²SCAN+SOC single point with band energies (16 atoms, 48 k-points, with a search for the band edges over many further k-points): 25 s on 16 vCPUs (AMD EPYC).", "Together these used 19 vCPU-minutes."]}}